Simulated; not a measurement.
{"formula": "La2ZnMnO6", "space_group": "R-3", "property": "relaxed structure and formation energy", "method": {"name": "r²SCAN+U (U = 1.7 eV on Mn)", "program": "dft", "known_error": "On oxides and halides with a U in our tests, it missed measured formation enthalpies by 0.03 eV per atom and volumes by 1% on average. Its competing phases and elements may have used any of our builds. Put on one zero, their energies agreed within 0.13 meV per atom in nine of ten, but about one magnetic run in fifty ended in another state."}, "notes": ["A learned potential took the relaxation's first steps, and DFT finished it. No distortion of lower symmetry was looked for, except any that an order of spins or orbitals brings, so the crystal may be unstable against one.", "The hull is built from a list of measured and predicted phases of these elements, in the same method. Most of those were relaxed by a learned potential and then loosely by DFT, which in a few left the potential's cell as it was.", "The energies of the metals with a U, and of O₂, F₂ and Cl₂, each have a shift that is fitted to measured formation enthalpies.", "Through its 9 O, La shares faces with 1 Zn and 1 Mn, edges with 6 La, 3 Zn and 3 Mn, and corners with 6 La. Through its 6 O, Zn shares faces with 2 La, edges with 6 La, and corners with 6 Mn. Through its 6 O, Mn shares faces with 2 La, edges with 6 La, and corners with 6 Zn.", "The formation energy is relative to double hcp La, hcp Zn, Mn's fitted energy and O₂'s fitted energy.", "The relaxed crystal is itself among the listed phases, one from the Materials Project.", "Its gap is called direct or indirect in the zone of the magnetic cell, which is twice as large as the crystal's primitive cell and folds its bands.", "In our tests on oxides, the gap in r²SCAN with a U missed measured ones by 0.5 eV on average, and was about as often too wide as too narrow.", "r²SCAN+U can choose the wrong magnetic order, or give one to a crystal that really has none."], "structure": {"cell": {"a": 5.551, "c": 13.277}, "sites": [["La", "6c", 0, 0, 0.2505], ["Zn", "3a", 0, 0, 0], ["Mn", "3b", 0, 0, 0.5], ["O", "18f", 0.016, 0.4437, 0.2479]], "relaxed_in": "r²SCAN+U (U = 1.7 eV on Mn)", "before_relaxation": {"source": "a calculated one from the Materials Project", "space_group": "R-3", "cell": {"a": 5.622, "c": 13.39}, "sites": [["La", "6c", 0, 0, 0.251], ["Zn", "3a", 0, 0, 0], ["Mn", "3b", 0, 0, 0.5], ["O", "18f", 0.0167, 0.4362, 0.2483]]}}, "values": {"formation_energy_eV_per_atom": -2.908, "energy_above_hull_meV_per_atom": 0, "band_gap_eV": 2.48, "gap_is_direct": true, "least_direct_gap_eV": 2.48, "density_g_per_cm3": 6.95, "volume_Å3_per_atom": 11.81, "magnetic_order": "antiferromagnetic", "kind_of_order_is_decided_in_this_method": true, "net_moment_μB_per_formula_unit": 0.0, "dimensions_of_bonding": 3, "is_polar": false, "nearest_neighbours_Å": {"Mn–O": 1.9, "Zn–O": 2.06, "La–O": 2.42}, "neighbours": {"La": "9 O (3 at 2.42, 3 at 2.73 and 3 at 2.78 Å) [3 more O at 3.13 Å]", "Zn": "6 O at 2.06 Å [ZnO₆ octahedron]", "Mn": "6 O at 1.90 Å [MnO₆ octahedron]", "O": "1 Mn at 1.90 Å, 1 Zn at 2.06 Å (Mn–O–Zn 159°) and 3 La (1 at 2.42, 1 at 2.73 and 1 at 2.78 Å)"}, "shortest_distances_of_other_pairs_Å": {"La–Mn": 3.31, "La–Zn": 3.33, "La–La": 3.89, "Zn–Mn": 3.89}, "lowest_mixture_of_other_formulas": [{"formula": "La2MnO5", "space_group": "P2_1/c", "share_of_atoms": 0.8, "formation_energy_eV_per_atom": -3.147, "structure_is_by_analogy": true}, {"formula": "ZnO", "space_group": "P6_3mc", "share_of_atoms": 0.2, "formation_energy_eV_per_atom": -1.71, "structure_is_from": "the Materials Project"}], "energy_above_that_mixture_meV_per_atom": -48}, "notes_on_the_results": {"notes": ["Another structure of this formula, one built by analogy with a form of La₂NiMnO₆, in space group P2_1/c, lies 2 meV per atom below the crystal, which counts as a tie, and has nearly the same volume.", "Occupations of the d shells' natural orbitals, out of 1 for each spin, with U = 1.7 eV on Mn: Mn, majority 0.99 × 3, 0.49 × 2 and minority 0.32 × 2, 0.13 × 3."]}, "run_times": {"relaxation_and_ground_state": ["The learned potential PET-OMat, first guess at the structure, which DFT may not use (10 atoms): 8 s on 4 vCPUs (AMD EPYC).", "r²SCAN+U single point, 6 runs (spin-polarised): from 9 s (10 atoms, 80 k-points, light settings) to 29 s (10 atoms, 7×7×7 k-mesh) on 4 vCPUs (Intel Xeon), summing to 87 s.", "r²SCAN+U single point, 4 runs (spin-polarised): from 5 s (20 atoms, 48 k-points, light settings) to 11 s (20 atoms, 200 k-points) on 16 vCPUs, summing to 27 s.", "r²SCAN+U relaxation (10 atoms, 80 k-points, spin-polarised, 5 steps): 5 s on 16 vCPUs (AMD EPYC).", "r²SCAN+U single point (10 atoms, 80 k-points, light settings): 6 s on 4 vCPUs (Intel Xeon).", "r²SCAN+U single point with band energies, 2 runs (20 atoms, 200 k-points, spin-polarised): 12 s (bands at 8 k-points) and 16 s (bands at 46 k-points) on 16 vCPUs (Intel Xeon).", "Together these used 23 vCPU-minutes."]}}